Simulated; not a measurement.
{"formula": "TiTaMo2", "space_group": "Fm-3m", "property": "orbital make-up of the electronic states", "method": {"name": "r²SCAN, with Löwdin's projections of the states", "program": "our DFT code", "known_error": "In our tests on 61 crystals, our DFT code and VASP agreed within 0.05 eV on a centre and 1 point on a share nine times in ten, but another choice of orbitals often changes a share by 10 to 60% of itself, and typically moves a centre by 0.1 eV, or by 0.3 for an early metal's d and 0.7 for a metal's p."}, "notes": ["Our DFT code projects the states on free atoms' orbitals, made orthogonal by Löwdin's method, and our own script averages over energy, so counts and shares are approximate.", "A shell's centre is the mean energy of the middle 80% of its filled states, over all its element's atoms, and its marks are the means around their 10% and 90% points. Its count includes its share of the bonds, so a formally empty shell has one too.", "Energies are from the Fermi level, and states are counted down to −17 eV. A shell may have gaps between its marks, so its centre is a mean and needn't be a level. Weight in a distant band can pull a mark far out, and the centre too.", "Densities of states are of both spins, and are converged to about 5%, except beside narrow peaks and in dips. Those at the Fermi level are averaged over about 0.1 eV, so beside a steep edge they take in its tail.", "The rest of the states lies in shells that aren't named, such as most elements' outer s, or in no orbital, as between the atoms. Most metals' empty p shells aren't projected on, so their neighbours' counts and shares take in part of that weight.", "These states are calculated without spin–orbit coupling, which would split Ta 5d."], "values": {"filled_shells": {"Ti 3d": {"electrons_per_atom": 2.8, "centre_eV": -1.42, "lower_mark_eV": -3.4, "upper_mark_eV": -0.2}, "Ta 5d": {"electrons_per_atom": 4.0, "centre_eV": -1.98, "lower_mark_eV": -3.6, "upper_mark_eV": -0.4}, "Mo 4d": {"electrons_per_atom": 5.4, "centre_eV": -1.82, "lower_mark_eV": -3.6, "upper_mark_eV": -0.4}}, "states_at_the_fermi_level_per_eV_per_atom": 1.19, "mean_states_per_eV_per_atom_in_ranges_from_the_fermi_level": {"−1.5 to 0 eV": 1.35, "−0.3 to 0 eV": 1.44, "0 to 0.3 eV": 0.96, "0 to 1.5 eV": 0.54}, "shares_at_the_fermi_level_percent": {"Mo 4d": 50, "Ti 3d": 24, "Ta 5d": 12, "the rest": 14}, "states_at_the_fermi_level_per_eV_per_atom_of_its_element": {"Ti 3d": 1.14, "Ta 5d": 0.56, "Mo 4d": 1.19}}, "structure": {"cell": {"a": 6.374}, "sites": [["Ti", "4a", 0, 0, 0], ["Ta", "4b", 0.5, 0.5, 0.5], ["Mo", "8c", 0.25, 0.25, 0.25]], "relaxed_in": "r²SCAN", "starting_structure": "a calculated one from the Alexandria database"}, "ground_state": {"method": "r²SCAN", "program": "our DFT code", "energy_above_hull_meV_per_atom": 56, "magnetic_order": "none"}, "notes_on_the_results": {"notes": ["Within 1.5 eV of the Fermi level the density of states, per eV and atom and averaged over about 0.1 eV, is highest (1.88) at −0.40 eV. It stays above half of that from −1.18 to +0.18 eV. Within 1.5 eV of the Fermi level it is lowest (0.22) at the upper end of that range."]}, "run_times": {"this_property": ["Our DFT code, r²SCAN single point with density of states (4 atoms, 10×10×10 k-mesh, 18×18×18 k-mesh for the density of states): 12 s on 4 vCPUs (AMD EPYC)."]}}